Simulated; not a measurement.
{"formula": "Na3La2(BO3)3", "space_group": "Amm2", "property": "electronic permittivity and Born charges", "method": {"name": "HSE06 perturbation theory, with the ions held, on the structure from r²SCAN", "program": "dft", "known_error": "In our tests of HSE06 on 19 crystals without moments, the electronic permittivity was typically 2% from the measured one, and at worst 35% too low."}, "notes": ["The indices and the reflectance, at normal incidence, hold well below the gap and above the vibrations, and the polarisability is by Clausius and Mossotti's relation. A single permittivity is a mean over directions, and the single index and the reflectance follow from the mean electronic permittivity. The principal indices are listed lowest first, and the birefringence is their spread.", "Tensors have x along a and y in the plane of a and b, and a Born tensor is that of the atom at its site's listed position, with a row for each direction of the field. An element's sites are numbered in the structure's order.", "The structure's stability wasn't tested in HSE06.", "The remaining notes are on the crystal's structure and ground state.", "The gap in r²SCAN is typically 20 to 30% too narrow, by our tests."], "caution": "The crystal's structure or ground state is in some doubt; see the notes after the results.", "values": {"electronic_permittivity": 2.89, "refractive_index": 1.7, "principal_refractive_indices": [1.692, 1.693, 1.714], "birefringence": 0.023, "reflectance_below_the_gap": 0.067, "electronic_polarisability_Å3_per_formula_unit": 19.6, "electronic_permittivity_tensor": [[2.94, 0, 0], [0, 2.87, 0], [0, 0, 2.86]], "born_charges_e": [{"site": "Na1", "mean": 1.16, "tensor": [[1.27, 0, 0], [0, 1.21, 0], [0, 0, 0.99]]}, {"site": "Na2", "mean": 1.15, "tensor": [[1.06, 0, 0], [0, 1.37, 0], [0, 0, 1.04]]}, {"site": "Na3", "mean": 1.12, "tensor": [[0.92, 0, 0], [0, 1.31, 0], [0, 0, 1.12]]}, {"site": "La", "mean": 3.95, "tensor": [[3.84, 0, 0], [0, 3.75, 0.5], [0, 0.24, 4.27]]}, {"site": "B1", "mean": 2.0, "tensor": [[0.44, 0, 0], [0, 3.25, 0], [0, 0, 2.33]]}, {"site": "B2", "mean": 1.84, "tensor": [[3.01, 0, 0], [0, 1.69, 0.65], [0, 0.94, 0.81]]}, {"site": "O1", "mean": -1.99, "tensor": [[-0.96, 0, 0], [0, -2.9, 0], [0, 0, -2.11]]}, {"site": "O2", "mean": -1.75, "tensor": [[-2.2, 0, 0], [0, -1.74, 0.3], [0, 0.49, -1.3]]}, {"site": "O3", "mean": -1.98, "tensor": [[-0.96, 0, 0], [0, -2.93, 0.76], [0, 0.62, -2.03]]}, {"site": "O4", "mean": -1.89, "tensor": [[-2.52, 0.18, 0.21], [0.16, -1.44, -0.24], [0.19, -0.32, -1.72]]}]}, "structure": {"cell": {"a": 5.145, "b": 11.321, "c": 7.293}, "sites": [["Na", "2a", 0, 0, 0], ["Na", "2a", 0, 0, 0.4152], ["Na", "2b", 0.5, 0, 0.664], ["La", "4e", 0.5, 0.2128, 0.2892], ["B", "2b", 0.5, 0, 0.0614], ["B", "4d", 0, 0.215, 0.6118], ["O", "2b", 0.5, 0, 0.252], ["O", "4d", 0, 0.1744, 0.1923], ["O", "4e", 0.5, 0.1048, 0.9691], ["O", "8f", 0.233, 0.1586, 0.5774]], "relaxed_in": "r²SCAN", "starting_structure": "a calculated one from the Materials Project"}, "ground_state": {"method": "r²SCAN", "program": "dft", "energy_above_hull_meV_per_atom": 0, "magnetic_order": "none"}, "notes_on_the_results": {"notes": ["The remaining notes are on the crystal's structure and ground state.", "In a separate calculation of its elastic constants at 0 K, a strain lowered the structure's energy, so it came out mechanically unstable. These values are for it undistorted."]}, "run_times": {"this_property": ["HSE06 single point (17 atoms, 16 k-points): 10 s on 16 vCPUs (AMD EPYC).", "HSE06 DFPT permittivity and Born charges with their ground state (17 atoms, 16 k-points, further k-points of its own for the field's response): 53 s on 16 vCPUs (AMD EPYC).", "Together these used 17 vCPU-minutes."]}}